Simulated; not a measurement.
{"formula": "La3NS3", "space_group": "Pnma", "property": "dielectric response", "method": {"name": "r²SCAN perturbation theory, at 0 K", "program": "dft", "known_error": "In our tests against measurements, in r²SCAN, electronic permittivities of main-group and closed-shell compounds were typically 4% too high (65 crystals), and static ones from 20 to 40 were 16% off (20, mostly measured at room temperature)."}, "notes": ["The indices and the reflectance, at normal incidence, hold well below the gap and above the vibrations, and the polarisability is by Clausius and Mossotti's relation. A single permittivity is a mean over directions, and the single index and the reflectance follow from the mean electronic permittivity. The principal indices are listed lowest first, and the birefringence is their spread.", "Tensors have x along a and y in the plane of a and b, and a Born tensor is that of the atom at its site's listed position, with a row for each direction of the field. An element's sites are numbered in the structure's order.", "The listed frequencies are harmonic, at Γ and transverse, with each degenerate set given once. Stability away from Γ wasn't calculated.", "The remaining notes are on the crystal's structure and ground state.", "The gap in r²SCAN is typically 20 to 30% too narrow, by our tests."], "caution": "Some of these results are doubtful; see the notes after them.", "structure": {"cell": {"a": 12.317, "b": 4.165, "c": 13.268}, "sites": [["La", "4c", 0.0364, 0.25, 0.1522], ["La", "4c", 0.0913, 0.25, 0.626], ["La", "4c", 0.226, 0.25, 0.8693], ["N", "4c", 0.0525, 0.25, 0.7978], ["S", "4c", 0.0751, 0.25, 0.3925], ["S", "4c", 0.2681, 0.25, 0.203], ["S", "4c", 0.3579, 0.25, 0.5003]], "relaxed_in": "r²SCAN", "starting_structure": "a calculated one from the Materials Project"}, "values": {"static_permittivity": 20.0, "electronic_permittivity": 6.38, "ionic_permittivity": 13.6, "refractive_index": 2.53, "principal_refractive_indices": [2.511, 2.529, 2.54], "birefringence": 0.029, "reflectance_below_the_gap": 0.187, "electronic_polarisability_Å3_per_formula_unit": 26.1, "static_permittivity_tensor": [[18.6, 0, 0], [0, 21.5, 0], [0, 0, 20.0]], "electronic_permittivity_tensor": [[6.39, 0, 0], [0, 6.45, 0], [0, 0, 6.31]], "born_charges_e": [{"site": "La1", "mean": 4.05, "tensor": [[4.08, 0, -0.04], [0, 4.51, 0], [-0.29, 0, 3.57]]}, {"site": "La2", "mean": 4.01, "tensor": [[3.53, 0, 0.31], [0, 3.96, 0], [0.06, 0, 4.55]]}, {"site": "La3", "mean": 3.9, "tensor": [[4.04, 0, 0.2], [0, 4.25, 0], [0.33, 0, 3.4]]}, {"site": "N", "mean": -3.84, "tensor": [[-3.56, 0, -0.05], [0, -4.12, 0], [0.11, 0, -3.84]]}, {"site": "S1", "mean": -2.75, "tensor": [[-3.02, 0, -0.16], [0, -2.66, 0], [-0.25, 0, -2.57]]}, {"site": "S2", "mean": -2.71, "tensor": [[-2.81, 0, 0.05], [0, -3.09, 0], [0.01, 0, -2.24]]}, {"site": "S3", "mean": -2.66, "tensor": [[-2.27, 0, -0.12], [0, -2.85, 0], [-0.24, 0, -2.87]]}], "infrared_active_frequencies_cm-1": [50, 57, 67, 80, 89, 101, 104, 124, 129, 143, 144, 155, 164, 167, 169, 179, 180, 185, 190, 203, 218, 225, 226, 251, 256, 280, 285, 339, 420, 431, 461, 492], "permittivity_that_each_adds": [0.34, 0.02, 0.01, 0.45, 0.15, 0.23, 0.2, 0.25, 0.66, 0.56, 0.05, 1.31, 0.5, 0.02, 1.6, 0.01, 0.55, 3.04, 0.49, 0.04, 0.22, 0.45, 0.71, 0.03, 0.02, 0.07, 0.0, 0.8, 0.2, 0.4, 0.2, 0.06], "other_optical_frequencies_cm-1": [43, 47, 50, 52, 59, 71, 76, 77, 81, 86, 89, 93, 99, 101, 102, 124, 125, 129, 140, 157, 165, 175, 176, 179, 180, 184, 186, 191, 194, 196, 200, 201, 212, 212, 213, 214, 218, 227, 234, 240, 261, 283, 338, 339, 341, 414, 454, 475, 504], "highest_polar_longitudinal_frequency_cm-1": 513}, "ground_state": {"method": "r²SCAN", "program": "dft", "energy_above_hull_meV_per_atom": 0, "magnetic_order": "none"}, "notes_on_the_results": {"notes": ["The k-mesh may be coarse for the vibrations. It wasn't refined further, since a small error in their forces would change the static permittivity by under 4%.", "Of the 13.6 that the ions add to the mean permittivity, 3.04 comes from the vibration at 185 cm⁻¹ (kinetic energy 82% S and 17% La), 1.60 from that at 169 cm⁻¹ (84% S and 15% La) and 1.31 from that at 155 cm⁻¹ (67% S and 32% La). The lowest vibration that adds 0.1 or more is at 50 cm⁻¹ (76% La and 23% S), and adds 0.34. The polar vibrations' mean frequency, weighted by what each adds and taken over inverse squares, is 145 cm⁻¹.", "The lowest optical vibration's kinetic energy is 83% La and 15% S, and the highest one's 92% N.", "The structure's symmetry forbids piezoelectricity."]}, "run_times": {"this_property": ["r²SCAN DFPT Γ-point phonons, permittivity and Born charges with their ground state (28 atoms, 24 k-points, further k-points of its own for the field's response): 4.9 min on 16 vCPUs (Intel Xeon)."]}}